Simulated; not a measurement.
{"formula": "DyCuSn", "space_group": "P6_3mc", "property": "Seebeck coefficient against doping and temperature", "of": {"carriers": "holes"}, "method": {"name": "Boltzmann equation at a constant relaxation time, on r²SCAN's bands with spin–orbit coupling", "program": "VASP 6.6.1 and BoltzTraP2 26.3.1", "known_error": "In our tests on six undoped semimetals at 300 K, it had the wrong sign in four, and missed the measured coefficients by 9 to 177 μV/K. In later tests with our DFT code on ScAs and WSi₂, whose bands overlap by over 1 eV, it had the right signs, and missed their small coefficients by up to 7 μV/K. Our only test on a doped crystal whose bands overlap by over 0.1 eV in r²SCAN was Cu₃SbSe₄, which is really a semiconductor, and there it missed measured coefficients by up to 340 μV/K."}, "notes": ["The bands are VASP's, with its own PAW files, since our DFT code can't give spin–orbit coupling with the PAW files that we made to hold 4f in the core. So their gap without the coupling can differ from the ground state's.", "Each mass is that of one parabolic band with as many holes and the same conductivity or Seebeck coefficient. Those are of the holes alone, and count the undoped crystal's own among them. The Seebeck mass is null where no such band was found.", "The values without an axis are for grains of all orientations side by side.", "While one sign of carrier conducts, the coefficient depends on how the relaxation time changes with energy, and not on its length. The second set of values has scattering in proportion to the density of states, which in doped crystals missed measurements by more, nearly always falling short, and sometimes had the wrong sign. Among undoped semimetals it had the measured sign in CoSi, NbP, NbAs, TaAs and ScAs, but on r²SCAN's bands not in Fe₂VAl.", "Doping only moves the Fermi level in the static crystal's bands, which is crude at 10²¹ per cm³. Phonon drag and polarons are left out, and whether the crystal can be so doped or so heated isn't calculated.", "The remaining notes are on the crystal's structure and ground state.", "Dy is calculated as trivalent, with its 4f electrons held in the core, so their moment and levels are left out. Its PAW file is pslibrary's, regenerated with an added f projector that was set by agreement with VASP.", "The ground state's values with spin–orbit coupling are our DFT code's without it, plus the changes that VASP finds in r²SCAN, since our DFT code can't add it with our PAW files that hold 4f electrons in the core."], "caution": "Some of these results are doubtful; see the notes after them.", "structure": {"cell": {"a": 4.503, "c": 7.277}, "sites": [["Dy", "2a", 0, 0, 0], ["Cu", "2b", "1/3", "2/3", 0.1739], ["Sn", "2b", "1/3", "2/3", 0.7693]], "relaxed_in": "r²SCAN", "starting_structure": "a calculated one from the Materials Project"}, "values": {"net_doping_per_cm3": [1e+18, 1e+19, 1e+20, 1e+21], "seebeck_coefficient_microvolt_per_K": {"300 K": [-13, -13, -13, 2], "600 K": [-24, -24, -23, 7], "900 K": [-31, -31, -29, 10]}, "seebeck_coefficient_with_scattering_by_density_of_states_microvolt_per_K": {"300 K": [10, 10, 10, -39], "600 K": [24, 24, 25, -30], "900 K": [27, 27, 26, -21]}, "seebeck_coefficient_by_axis_microvolt_per_K": {"a": {"300 K": [-13, -13, -13, -2], "600 K": [-24, -24, -23, -1], "900 K": [-30, -30, -29, 0]}, "c": {"300 K": [-16, -15, -14, 20], "600 K": [-28, -28, -25, 38], "900 K": [-34, -33, -28, 49]}}, "conductivity_over_relaxation_time_1e18_per_ohm_m_s": {"300 K": [81, 81, 79, 65], "600 K": [81, 81, 79, 67], "900 K": [82, 82, 80, 71]}, "conductivity_over_relaxation_time_by_axis_1e18_per_ohm_m_s": {"a": {"300 K": [100, 100, 100, 80], "600 K": [100, 100, 100, 81], "900 K": [100, 100, 100, 86]}, "c": {"300 K": [36, 36, 34, 37], "600 K": [37, 37, 35, 38], "900 K": [39, 39, 38, 41]}}, "undoped_seebeck_coefficient_microvolt_per_K": {"300 K": -13, "600 K": -24, "900 K": -31}, "undoped_seebeck_coefficient_with_scattering_by_density_of_states_microvolt_per_K": {"300 K": 10, "600 K": 24, "900 K": 27}, "undoped_seebeck_coefficient_by_axis_microvolt_per_K": {"a": {"300 K": -13, "600 K": -24, "900 K": -30}, "c": {"300 K": -16, "600 K": -28, "900 K": -34}}, "undoped_conductivity_over_relaxation_time_1e18_per_ohm_m_s": {"300 K": 81, "600 K": 81, "900 K": 82}, "undoped_conductivity_over_relaxation_time_by_axis_1e18_per_ohm_m_s": {"a": {"300 K": 100, "600 K": 100, "900 K": 100}, "c": {"300 K": 36, "600 K": 37, "900 K": 39}}, "undoped_carriers_of_each_sign_per_cm3": {"300 K": 4.3e+20, "600 K": 4.6e+20, "900 K": 5.1e+20}, "fermi_level_below_the_valence_band_top_eV": {"300 K": [0.7, 0.7, 0.72, 0.98], "600 K": [0.71, 0.71, 0.73, 0.96], "900 K": [0.73, 0.73, 0.75, 0.95]}, "conductivity_mass_in_electron_masses": {"300 K": [0.24, 0.24, 0.25, 0.43], "600 K": [0.26, 0.26, 0.26, 0.43], "900 K": [0.28, 0.28, 0.29, 0.45]}, "seebeck_mass_in_electron_masses": {"300 K": [0.25, 0.25, 0.24, null], "600 K": [0.23, 0.23, 0.23, 0.23], "900 K": [0.24, 0.24, 0.24, 0.33]}, "highest_power_factor_over_relaxation_time_1e10_W_per_m_K2_s": {"300 K": 0.028, "600 K": 0.31, "900 K": 0.64}, "doping_at_that_power_factor_per_cm3": {"300 K": 1e+21, "600 K": 1e+21, "900 K": 1e+21}, "seebeck_coefficient_at_that_power_factor_microvolt_per_K": {"300 K": 2, "600 K": 7, "900 K": 10}, "overlap_of_these_bands_eV": 0.87}, "ground_state": {"method": "r²SCAN", "program": "our DFT code", "energy_above_hull_meV_per_atom": 0, "magnetic_order_without_4f_moments": "none"}, "notes_on_the_results": {"notes": ["The undoped crystal's own electrons and holes change the coefficient by 10 μV/K or more up to 10²⁰ per cm³ at 300 K, up to 10²⁰ at 600 K and up to 10²¹ at 900 K, and the second set's often at heavier doping and lower temperature too. Those values, of which some even have their sign reversed, hang on the overlap, and on giving electrons and holes the same relaxation time. r²SCAN can close a real gap. In our DFT code and without spin–orbit coupling, HSE06 gives these bands no gap.", "The bands have an overlap of 0.87 eV, against an overlap of 0.86 eV without spin–orbit coupling. A narrow gap or an overlap can change much with the method, and these results with it. The 4f electrons of Dy are held in the core. That leaves out their moments, which would scatter the carriers, and their levels, which may lie in the gap and trap them.", "Within 0.3 eV of their top, the valence bands have maxima at a point near k = (0, 0, 0.12) (2 valleys) and at a point near k = (0, 0, 0.12) (2 valleys, 0.04 eV lower). Here k is in the reciprocal axes of the conventional cell. Valleys with a barrier of under 15 meV between them count as one.", "BoltzTraP2 interpolated the bands from 660 k-points that symmetry leaves distinct, and misses further points in and around the overlap by about 2 meV.", "If the real crystal has a gap, even HSE06 may leave it too narrow or closed, since the structure was relaxed without one, which can move the bonds that set it.", "The undoped values hang on the overlap, and the coefficient above all on the assumption that electrons and holes have the same relaxation time. At 300, 600 and 900 K the two sets disagree even in its sign, so the bands alone don't settle it.", "The highest power factor is sought among the dopings of 10¹⁷ to 10²¹ per cm³ that give the coefficient the carriers' own sign, and leave the Fermi level within 0.5 eV of the overlap. At 300, 600 and 900 K it is still rising at one of those limits. At 300, 600 and 900 K its coefficient is under 100 μV/K in size, so the carriers' own conduction of heat would leave a poor thermoelectric."]}, "run_times": {"this_property": ["VASP, r²SCAN single point, 2 runs (6 atoms): 30 s (48 k-points, light settings) and 2.9 min (486 k-points) on 4 vCPUs (AMD EPYC).", "VASP, r²SCAN single point with band energies (6 atoms, 486 k-points, bands at 95 k-points): 2.0 min on 16 vCPUs (AMD EPYC).", "VASP, r²SCAN+SOC single point with band energies, 4 runs (6 atoms, 486 k-points): from 15 min (bands at 30 k-points) to 35 min (bands at 183 k-points) on 16 vCPUs (AMD EPYC), summing to 1.9 h.", "BoltzTraP2, band interpolation and Boltzmann transport (6 atoms, 22 bands, 660 irreducible k-points): 35 s on 4 vCPUs (Intel Xeon).", "BoltzTraP2, band interpolation and search for valleys (6 atoms, 22 bands, 660 irreducible k-points): 25 s on 4 vCPUs (Intel Xeon).", "Together these used 31 vCPU-hours."]}}